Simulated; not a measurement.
{"formula": "SrYAgTe2Se", "space_group": "Cmcm", "property": "band gap under pressure", "method": {"name": "r²SCAN+rVV10, from cells of slightly less and more volume with the shape and atoms relaxed, at 0 K", "program": "dft", "known_error": "In our tests of r²SCAN on nine mostly stiff crystals without moments, the gap's dE/d ln V was on average 1.0 eV from the measured one and its dE/dP 7 meV per GPa, though a soft crystal's error per GPa can be many times that."}, "notes": ["The slopes leave out spin–orbit coupling, which can change them.", "The remaining notes are on the crystal's structure and ground state.", "r²SCAN+rVV10 puts Cu's and Ag's filled d levels too high, so such a compound's gap is typically 0.6 to 1.1 eV too narrow, and can close.", "With spin–orbit coupling a gap in r²SCAN+rVV10 is usually too narrow, so it needn't be nearer the real one than the gap without."], "caution": "Some of these results are doubtful; see the notes after them.", "values": {"gap_slope_with_pressure_meV_per_GPa": -55.3, "gap_slope_with_log_volume_eV": 2.61, "least_direct_gap_slope_with_log_volume_eV": null, "hydrostatic_bulk_modulus_GPa": 47.2}, "structure": {"cell": {"a": 4.375, "b": 14.471, "c": 10.811}, "sites": [["Ag", "4c", 0, 0.4767, 0.25], ["Sr", "4c", 0, 0.7384, 0.25], ["Y", "4a", 0, 0, 0], ["Te", "8f", 0, 0.3539, 0.0546], ["Se", "4c", 0, 0.0815, 0.25]], "relaxed_in": "r²SCAN+rVV10", "starting_structure": "a calculated one from the Open Quantum Materials Database"}, "ground_state": {"method": "r²SCAN+rVV10", "program": "dft", "energy_above_hull_meV_per_atom": 27, "band_gap_eV": 1.21, "band_gap_with_spin_orbit_eV": 1.03, "magnetic_order": "none"}, "notes_on_the_results": {"notes": ["With 2% less and more volume (steps of 0.02 in ln V), and the shape and atoms relaxed, the pressure changes by +0.99 and −0.90 GPa, which is a bulk modulus of 47.2 GPa. Each 1% of volume changes a by 0.31%, b by 0.37% and c by 0.32%.", "The r²SCAN+rVV10 gap changes by −54 meV when squeezed and by +51 meV when stretched, so dE/d ln V is 2.61 eV and dE/dP is −55.3 meV per GPa.", "The least direct gap changes by −42 meV when squeezed and by +22 meV when stretched. Those make no single slope. The squeezed side alone gives a dE/d ln V of 2.10 eV and the stretched side 1.11, and neither counts as a result."]}, "run_times": {"this_property": ["r²SCAN+rVV10 relaxation in a fixed cell, 6 runs (12 atoms, 120 k-points): from 10 s (1 step) to 22 s (5 steps) on 16 vCPUs (AMD EPYC), summing to 1.7 min.", "r²SCAN+rVV10 single point with band energies, 3 runs (12 atoms, bands at 54 k-points): from 9 s (45 k-points) to 12 s (48 k-points) on 16 vCPUs (AMD EPYC), summing to 31 s.", "Together these used 35 vCPU-minutes."]}}